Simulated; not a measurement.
{"formula": "Cs2VAt5", "space_group": "Fmm2", "property": "electric field gradients and quadrupole couplings", "method": {"name": "r²SCAN+rVV10", "program": "dft", "known_error": "In our tests on 74 crystals, none a known magnet or with a U, 83 quadrupole couplings lay typically 10% from the measured ones, but small ones can be far off, and in four salts with nearly degenerate d orbitals Fe's Mössbauer splittings were mostly 1.6 to 3 times too large."}, "notes": ["The gradients are for atoms at rest. Vzz is the tensor's principal value of largest size. A coupling is the size of eQVzz/h, for the isotope's tabulated quadrupole moment Q (Stone, IAEA, INDC(NDS)-0833, 2021). A site's number counts its element's sites in the structure's order.", "Spin–orbit coupling is left out, which can move the gradients at and beside At. In our tests it moved some heavy elements' by next to nothing, and Bi's in Bi₂Se₃ by over half.", "We haven't compared a gradient at At1, At2 and At3 with measurement, so the known error doesn't cover it.", "The gradients are those of the magnetic state, whose order, uneven filling of the orbitals or slight distortion can give a site a gradient or an asymmetry that the structure's symmetry forbids. Where it makes a site's atoms differ, the largest is given. An NQR line leaves out the hyperfine field of that order, which would split it.", "The remaining notes are on the crystal's structure and ground state.", "Nearly all the compounds of At from which the hull is built are copies of like elements' compounds, so a missing competing phase is likelier than usual.", "Spin–orbit coupling, left out unless a result names it, is strong in At. In our r²SCAN tests it raised four astatides' formation energies by 0.2 eV per At atom, lowered KAtF₄'s by as much, and narrowed the astatides' gaps by up to 0.9 eV.", "Without a U, the gap in r²SCAN+rVV10 of a compound with moments on an open d shell can be several times too narrow.", "With spin–orbit coupling a gap in r²SCAN+rVV10 is usually too narrow, so it needn't be nearer the real one than the gap without.", "r²SCAN+rVV10 can choose the wrong magnetic order, or give one to a crystal that really has none."], "caution": "Some of these results are doubtful; see the notes after them.", "values": {"sites": {"Cs": {"Vzz_1e21_V_per_m2": 2.51, "asymmetry": 0.45, "isotope": "133Cs", "quadrupole_coupling_size_MHz": 0.208, "highest_NQR_line_MHz": 0.044}, "V": {"Vzz_1e21_V_per_m2": -9.65, "asymmetry": 0.62, "Vzz_axis": "along b (towards a neighbouring At)", "isotope": "51V", "quadrupole_coupling_size_MHz": 12.1, "highest_NQR_line_MHz": 2.49}, "At1": {"Vzz_1e21_V_per_m2": -66.6, "asymmetry": 0.81}, "At2": {"Vzz_1e21_V_per_m2": 49.9, "asymmetry": 0.44}, "At3": {"Vzz_1e21_V_per_m2": 60.1, "asymmetry": 0.91}}}, "structure": {"cell": {"a": 12.022, "b": 12.342, "c": 10.825}, "sites": [["Cs", "8b", 0.25, 0.25, 0], ["V", "4a", 0, 0, 0.2053], ["At", "4a", 0, 0, 0.9593], ["At", "8c", 0, 0.2325, 0.2392], ["At", "8d", 0.226, 0, 0.2656]], "relaxed_in": "r²SCAN+rVV10", "starting_structure": "a guess, made by putting other elements into another crystal's structure, with its cell estimated from like compounds, by learned potentials and a fit to DFT's volumes"}, "ground_state": {"method": "r²SCAN+rVV10", "program": "dft", "energy_above_hull_meV_per_atom": 61, "magnetic_order": "antiferromagnetic"}, "notes_on_the_results": {"notes": ["By Löwdin's projections, V's d orbitals hold 3.65 electrons, and dxy + dx²−y² − (dxz + dyz)/2 − dz² is −0.60, with z along the axis of Vzz. These counts move charge from anions to cations, so they compare only between sites with like neighbours, and to about 0.03 electron. A positive imbalance makes Vzz more positive, but uneven p orbitals, which aren't counted, often outweigh it.", "Where the asymmetry is near 1, Vzz's sign and axis say little.", "The remaining notes are on the crystal's structure and ground state.", "The ground state's band edges weren't searched for again with spin–orbit coupling, so its gap with that may be too wide."]}, "run_times": {"this_property": ["r²SCAN+rVV10 single point with electric field gradients (16 atoms, 64 k-points, spin-polarised): 1.9 min on 16 vCPUs (Intel Xeon).", "r²SCAN+rVV10 single point (16 atoms, 64 k-points, spin-polarised): 3.2 min on 16 vCPUs (Intel Xeon).", "Together these used 82 vCPU-minutes."]}}